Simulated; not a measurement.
{"material": "amorphous Zn₀.₇Y₀.₃O₀.₇N₀.₃ on 4H-SiC", "family": "amorphous insulators on GaN and silicon carbide", "design": {"channel": "4H-SiC", "host": "Zn", "guest": "Y", "share": 0.3, "nitrogen": 0.3}, "what": "one cell of amorphous Zn₀.₇Y₀.₃O₀.₇N₀.₃", "formula": "Y19Zn44N19O44", "method": "Quenched from the melt with the learned potential PET-MAD, which also gave the vibrations, and relaxed with its cell in r²SCAN (our DFT code). The gap with vibrations is from one snapshot, so its difference from the gap at rest is noisy. A gap is at Γ. It passes over one filled level for every 20 anions, and up to as many empty ones that are spread over fewer than ten atoms. The optical permittivity is from r²SCAN in VASP.", "check_against_measurements": {"summary": "Barriers for holes were compared with 18 photoemission values from three groups, mostly of simple oxides on GaN. A change of insulator within one group's values was 0.63 eV off, against 1.03 eV for predicting no change, but among the metal oxides alone it was hardly better than predicting no change. Barriers for electrons failed the same check (1.6 eV off, no better than no change), and oxynitrides, the interface's own dipole and the other properties are unchecked.", "properties": {"barrier for holes": {"bar": "missed, with an error in a change of 0.63 eV, where 0.5 was allowed and predicting no change gives 1.03", "least_change_taken_as_resolved": "0.65 eV"}}, "failed": {"barrier for electrons": "an error in a change of 1.63 eV, against a bar of 0.50 and 1.60 for predicting no change"}}, "caveats": ["The hybrid's gaps of these glasses can miss those of real films by about 2 eV either way. Silica's is 9.9 eV against a measured 8.9 (Afanas'ev and Stesmans, 2000), and MgO's barriers on GaN are 2.3 eV for holes and 0.1 for electrons, against a measured 1.2 and 2.8 (Supardan and colleagues, 2019)."], "caution": "Some of these results are doubtful; see the notes after them.", "quench_ps": 14.4, "partly_crystallised": false, "density_g_cm3": 5.224, "optical_permittivity_zz": 4.797, "gap_ev": {"r2scan": 1.63, "hse06": 2.52, "dielectric_dependent_pbe0": 2.911, "dielectric_dependent_pbe0_with_vibrations": 2.807}, "cations": {"Y": {"anions_around": 5.737, "median_bond_angstrom": 2.311}, "Zn": {"anions_around": 3.386, "median_bond_angstrom": 1.968}}, "largest_force_left_ev_angstrom": 0.045, "structure_from_learned_potential": {"lattice_angstrom": [[12.091, 0.0, 0.0], [0.0, 12.091, 0.0], [0.0, 0.0, 12.091]], "sites_fractional": [["Y", 0.8791, 0.8486, 0.0991], ["Zn", 0.4655, 0.2447, 0.9568], ["Zn", 0.6861, 0.7081, 0.2976], ["O", 0.4668, 0.7051, 0.539], ["O", 0.0932, 0.8991, 0.5213], ["O", 0.1676, 0.3251, 0.2146], ["Y", 0.2359, 0.2154, 0.0428], ["O", 0.439, 0.9663, 0.3353], ["N", 0.3223, 0.2315, 0.8773], ["O", 0.6906, 0.1678, 0.677], ["Zn", 0.687, 0.3223, 0.4817], ["Zn", 0.8203, 0.4032, 0.0864], ["O", 0.9144, 0.4341, 0.3151], ["N", 0.1001, 0.3045, 0.5037], ["Zn", 0.8198, 0.3298, 0.6721], ["Zn", 0.3504, 0.847, 0.2888], ["Y", 0.5955, 0.5804, 0.5569], ["O", 0.0142, 0.1529, 0.328], ["Zn", 0.7993, 0.1314, 0.568], ["O", 0.8922, 0.7747, 0.4824], ["Zn", 0.4276, 0.211, 0.4875], ["Zn", 0.3047, 0.9442, 0.0744], ["N", 0.9467, 0.4985, 0.0718], ["Y", 0.5955, 0.7714, 0.0144], ["O", 0.2183, 0.8823, 0.2013], ["O", 0.4039, 0.7673, 0.8005], ["O", 0.4413, 0.2367, 0.3398], ["Zn", 0.7592, 0.6598, 0.8082], ["Zn", 0.0797, 0.7524, 0.9548], ["N", 0.025, 0.6288, 0.8479], ["N", 0.6664, 0.3934, 0.0627], ["Zn", 0.4803, 0.8851, 0.7266], ["N", 0.1085, 0.3932, 0.7691], ["Zn", 0.1199, 0.2729, 0.6632], ["O", 0.8333, 0.7481, 0.2454], ["Zn", 0.4536, 0.4194, 0.397], ["O", 0.643, 0.8552, 0.3608], ["N", 0.6037, 0.6714, 0.1646], ["O", 0.2304, 0.7057, 0.5678], ["O", 0.0952, 0.0849, 0.0492], ["O", 0.6898, 0.3171, 0.3142], ["Y", 0.1149, 0.4972, 0.9488], ["Zn", 0.8301, 0.8794, 0.8659], ["O", 0.0905, 0.6456, 0.3144], ["Zn", 0.9639, 0.4059, 0.4818], ["Zn", 0.4737, 0.6419, 0.2391], ["Zn", 0.4206, 0.3954, 0.6173], ["Zn", 0.9875, 0.3173, 0.8473], ["N", 0.4144, 0.2349, 0.6355], ["Y", 0.3457, 0.6378, 0.6933], ["Y", 0.1881, 0.7073, 0.1743], ["Zn", 0.6801, 0.0598, 0.0], ["O", 0.4844, 0.5207, 0.698], ["O", 0.294, 0.0879, 0.1536], ["Zn", 0.491, 0.4839, 0.854], ["Zn", 0.8136, 0.161, 0.8317], ["O", 0.9842, 0.8857, 0.9393], ["O", 0.3885, 0.3217, 0.0961], ["Y", 0.1085, 0.0307, 0.2236], ["O", 0.8825, 0.8378, 0.7157], ["Zn", 0.7571, 0.4593, 0.3357], ["Zn", 0.2789, 0.8433, 0.8598], ["Y", 0.3088, 0.4371, 0.1996], ["O", 0.1488, 0.1138, 0.6853], ["O", 0.5016, 0.5974, 0.9652], ["O", 0.9741, 0.1538, 0.8675], ["Y", 0.5913, 0.9804, 0.2186], ["Y", 0.9388, 0.6039, 0.2331], ["N", 0.8255, 0.3256, 0.8246], ["Y", 0.0776, 0.0844, 0.504], ["Zn", 0.9304, 0.905, 0.5813], ["N", 0.8347, 0.2968, 0.5216], ["O", 0.1465, 0.8597, 0.7605], ["O", 0.2402, 0.7536, 0.9913], ["Zn", 0.7263, 0.8004, 0.6469], ["Zn", 0.654, 0.0164, 0.7463], ["O", 0.7305, 0.0655, 0.2911], ["Zn", 0.1387, 0.2527, 0.3525], ["O", 0.5623, 0.4023, 0.5135], ["Zn", 0.6118, 0.5351, 0.0887], ["Y", 0.0683, 0.7101, 0.4773], ["N", 0.8918, 0.0337, 0.4986], ["Zn", 0.0147, 0.7624, 0.7613], ["Zn", 0.9723, 0.1825, 0.0278], ["Zn", 0.4713, 0.0276, 0.9696], ["O", 0.7072, 0.5869, 0.4082], ["Zn", 0.3425, 0.6259, 0.9689], ["O", 0.0171, 0.7178, 0.1019], ["Y", 0.5564, 0.2927, 0.1836], ["Y", 0.3307, 0.1, 0.7413], ["O", 0.3656, 0.9438, 0.6153], ["Y", 0.8267, 0.911, 0.3623], ["N", 0.3394, 0.484, 0.4956], ["Y", 0.0894, 0.0159, 0.8679], ["O", 0.237, 0.5469, 0.0822], ["O", 0.4828, 0.4654, 0.2512], ["N", 0.9939, 0.5525, 0.5573], ["O", 0.9481, 0.9474, 0.2284], ["Zn", 0.039, 0.5275, 0.7064], ["Zn", 0.7, 0.3586, 0.9115], ["O", 0.8917, 0.2569, 0.1388], ["Zn", 0.264, 0.3617, 0.8182], ["O", 0.2733, 0.9957, 0.913], ["O", 0.4625, 0.8942, 0.0657], ["O", 0.2963, 0.5256, 0.8433], ["N", 0.7556, 0.0202, 0.8714], ["Zn", 0.8539, 0.6269, 0.5605], ["O", 0.5532, 0.3341, 0.8467], ["O", 0.214, 0.0993, 0.3809], ["N", 0.7794, 0.7273, 0.9434], ["Y", 0.8442, 0.202, 0.3112], ["O", 0.699, 0.9077, 0.0927], ["O", 0.4912, 0.0315, 0.8119], ["Y", 0.5084, 0.8763, 0.4904], ["Zn", 0.0217, 0.3689, 0.1533], ["Zn", 0.2101, 0.4082, 0.4991], ["O", 0.087, 0.3221, 0.9978], ["N", 0.6157, 0.9066, 0.6369], ["Zn", 0.5546, 0.237, 0.7155], ["Zn", 0.9, 0.6172, 0.9707], ["Zn", 0.3339, 0.6428, 0.449], ["Zn", 0.2235, 0.8716, 0.6111], ["N", 0.7318, 0.6389, 0.6617], ["Zn", 0.3513, 0.1019, 0.2999], ["N", 0.3396, 0.6885, 0.2966], ["N", 0.5566, 0.1351, 0.0659]]}, "structure_after_r2scan": {"lattice_angstrom": [[12.136, 0.215, 0.091], [0.215, 12.054, -0.003], [0.091, -0.003, 12.034]], "sites_fractional": [["Y", 0.8734, 0.8637, 0.0973], ["Zn", 0.4602, 0.2456, 0.9618], ["Zn", 0.6884, 0.6999, 0.293], ["O", 0.4752, 0.6966, 0.5296], ["O", 0.0923, 0.9046, 0.5244], ["O", 0.1739, 0.3298, 0.2219], ["Y", 0.2341, 0.2184, 0.0517], ["O", 0.4299, 0.9526, 0.3351], ["N", 0.3174, 0.2316, 0.8832], ["O", 0.695, 0.1738, 0.672], ["Zn", 0.6838, 0.3079, 0.4741], ["Zn", 0.8172, 0.4048, 0.0868], ["O", 0.9404, 0.4363, 0.3143], ["N", 0.1057, 0.3006, 0.5129], ["Zn", 0.8094, 0.3485, 0.6804], ["Zn", 0.3411, 0.838, 0.2894], ["Y", 0.6114, 0.5732, 0.5468], ["O", 0.0188, 0.1654, 0.3272], ["Zn", 0.8129, 0.156, 0.561], ["O", 0.8941, 0.7783, 0.4805], ["Zn", 0.4371, 0.2094, 0.491], ["Zn", 0.2983, 0.9408, 0.0738], ["N", 0.9338, 0.5067, 0.0749], ["Y", 0.5898, 0.7647, 0.0082], ["O", 0.2107, 0.8804, 0.203], ["O", 0.4162, 0.7668, 0.7999], ["O", 0.4477, 0.2187, 0.3418], ["Zn", 0.7641, 0.6614, 0.7976], ["Zn", 0.0764, 0.7539, 0.9546], ["N", 0.0215, 0.6334, 0.8516], ["N", 0.6637, 0.385, 0.0717], ["Zn", 0.4896, 0.8866, 0.7281], ["N", 0.1077, 0.3953, 0.78], ["Zn", 0.1261, 0.2728, 0.6737], ["O", 0.8295, 0.7625, 0.2423], ["Zn", 0.4426, 0.4267, 0.4027], ["O", 0.6361, 0.8426, 0.3615], ["N", 0.6044, 0.6679, 0.1633], ["O", 0.2386, 0.7133, 0.5658], ["O", 0.098, 0.0829, 0.05], ["O", 0.7072, 0.2993, 0.3124], ["Y", 0.0936, 0.4946, 0.9625], ["Zn", 0.8284, 0.8805, 0.8599], ["O", 0.0856, 0.6538, 0.3146], ["Zn", 0.972, 0.4045, 0.487], ["Zn", 0.4738, 0.6438, 0.2372], ["Zn", 0.4283, 0.3973, 0.6211], ["Zn", 0.984, 0.3176, 0.8447], ["N", 0.4187, 0.2366, 0.6392], ["Y", 0.3615, 0.6409, 0.6854], ["Y", 0.1818, 0.7074, 0.1714], ["Zn", 0.6713, 0.0577, 0.9928], ["O", 0.5037, 0.521, 0.6922], ["O", 0.2894, 0.0835, 0.1581], ["Zn", 0.4908, 0.486, 0.8502], ["Zn", 0.8131, 0.1646, 0.8326], ["O", 0.9808, 0.891, 0.9373], ["O", 0.3882, 0.3205, 0.1], ["Y", 0.1056, 0.0342, 0.2261], ["O", 0.8865, 0.842, 0.7089], ["Zn", 0.784, 0.4335, 0.343], ["Zn", 0.2844, 0.8394, 0.8568], ["Y", 0.3085, 0.4424, 0.1986], ["O", 0.1518, 0.1115, 0.6898], ["O", 0.4955, 0.5938, 0.9694], ["O", 0.9747, 0.1551, 0.8651], ["Y", 0.5761, 0.9718, 0.211], ["Y", 0.9338, 0.6121, 0.2377], ["N", 0.8229, 0.33, 0.8314], ["Y", 0.0777, 0.0912, 0.5068], ["Zn", 0.9288, 0.915, 0.5752], ["N", 0.8304, 0.3242, 0.5296], ["O", 0.1495, 0.8575, 0.7629], ["O", 0.2371, 0.755, 0.989], ["Zn", 0.7347, 0.7996, 0.6336], ["Zn", 0.6619, 0.0194, 0.7342], ["O", 0.7062, 0.052, 0.2921], ["Zn", 0.1466, 0.2559, 0.3592], ["O", 0.562, 0.4004, 0.5037], ["Zn", 0.6046, 0.5276, 0.092], ["Y", 0.0744, 0.7146, 0.4807], ["N", 0.8893, 0.0426, 0.4862], ["Zn", 0.0169, 0.7656, 0.7597], ["Zn", 0.9757, 0.1869, 0.0252], ["Zn", 0.4633, 0.0267, 0.9685], ["O", 0.7411, 0.5784, 0.3996], ["Zn", 0.3347, 0.6197, 0.9648], ["O", 0.0113, 0.7253, 0.1037], ["Y", 0.5578, 0.2835, 0.1907], ["Y", 0.3347, 0.1015, 0.7433], ["O", 0.3671, 0.9428, 0.6188], ["Y", 0.8086, 0.9064, 0.3657], ["N", 0.3337, 0.4869, 0.5098], ["Y", 0.0935, 0.0161, 0.8687], ["O", 0.2285, 0.545, 0.0755], ["O", 0.4801, 0.4578, 0.2562], ["N", 0.0103, 0.5538, 0.5574], ["O", 0.9249, 0.9799, 0.2252], ["Zn", 0.0432, 0.5334, 0.7126], ["Zn", 0.6937, 0.3547, 0.919], ["O", 0.8886, 0.256, 0.1376], ["Zn", 0.2665, 0.3683, 0.8244], ["O", 0.2791, 0.9925, 0.9117], ["O", 0.457, 0.8904, 0.0641], ["O", 0.3143, 0.5245, 0.8297], ["N", 0.7552, 0.0245, 0.8654], ["Zn", 0.8627, 0.6212, 0.5448], ["O", 0.5499, 0.3322, 0.8518], ["O", 0.211, 0.0934, 0.3835], ["N", 0.7716, 0.734, 0.9329], ["Y", 0.8456, 0.1615, 0.29], ["O", 0.6907, 0.9046, 0.0843], ["O", 0.4961, 0.031, 0.8105], ["Y", 0.5051, 0.8726, 0.4906], ["Zn", 0.0139, 0.3624, 0.1787], ["Zn", 0.2006, 0.4186, 0.5141], ["O", 0.0795, 0.321, 0.0129], ["N", 0.6198, 0.9079, 0.6291], ["Zn", 0.556, 0.2358, 0.7208], ["Zn", 0.8871, 0.6242, 0.9718], ["Zn", 0.3354, 0.6408, 0.4461], ["Zn", 0.2245, 0.8772, 0.6126], ["N", 0.7414, 0.6376, 0.6506], ["Zn", 0.3491, 0.0968, 0.3043], ["N", 0.3328, 0.6775, 0.2904], ["N", 0.5481, 0.1305, 0.0666]]}, "notes_on_the_results": {"known_limit": "Against 12 measured cases on GaN and SiC, ten of this method's conduction edges were within about 0.8 eV, as often high as low. MgO's was about 3 eV too low, and that of an oxide of Al and Ti 1.5 eV too high. So a change in the barrier for electrons between insulators was no better than predicting none. "}, "run_times": ["r²SCAN and HSE06 on the channel's crystal in our DFT code (8 atoms): 8 s on 16 vCPUs (Intel Xeon).", "melt, quench and vibrations of the glass with PET-MAD, 6 runs (126 atoms): 3,114 to 3,399 s each on 4 vCPUs (AMD EPYC).", "r²SCAN relaxation of the glass in our DFT code, 6 runs (126 atoms): 199 to 712 s each on 16 vCPUs (AMD EPYC, Intel Xeon).", "levels of the glass in our DFT code, once with HSE06 and twice with dielectric-dependent PBE0, 6 runs (126 atoms): 423 to 978 s each on 16 vCPUs (AMD EPYC, Intel Xeon).", "melt and quench of the insulator on the channel with PET-MAD, 10 runs (298 atoms): 937 to 2,145 s each on 16 vCPUs (AMD EPYC).", "r²SCAN relaxation of the stack in our DFT code, 10 runs (394 atoms): 238 to 745 s each on 16 vCPUs (AMD EPYC, Intel Xeon)."]}